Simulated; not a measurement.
{"formula": "MgBeSi2As4", "space_group": "I-4", "property": "Seebeck coefficient against doping and temperature", "of": {"carriers": "holes"}, "method": {"name": "Boltzmann equation at a constant relaxation time, on r²SCAN's bands with spin–orbit coupling", "program": "The DFT code and BoltzTraP2 26.3.1", "known_error": "In our only tests with gaps over 1 eV in r²SCAN, on three oxides and TiCoSb, whose gaps reach 2.2 eV, it fell short of all 14 measured coefficients, typically by a third."}, "notes": ["BoltzTraP2 interpolated the bands from 383 k-points that symmetry leaves distinct, and misses further points near the edges by about 1 meV.", "Each mass is that of one parabolic band with as many holes and the same conductivity or Seebeck coefficient.", "The values without an axis are for grains of all orientations side by side.", "While one sign of carrier conducts, the coefficient depends on how the relaxation time changes with energy, and not on its length. The second set of values has scattering in proportion to the density of states, which in doped crystals missed measurements by more, nearly always falling short, and sometimes had the wrong sign.", "Doping only moves the Fermi level in the static crystal's bands, which is crude at 10²¹ per cm³. Phonon drag and polarons are left out, and whether the crystal can be so doped or so heated isn't calculated.", "The remaining notes are on the crystal's structure and ground state.", "The gap in r²SCAN is typically 20 to 30% too narrow, by our tests."], "values": {"net_doping_per_cm3": [1e+18, 1e+19, 1e+20, 1e+21], "seebeck_coefficient_microvolt_per_K": {"300 K": [498, 304, 140, 54], "600 K": [620, 423, 238, 105], "900 K": [694, 497, 305, 145]}, "seebeck_coefficient_with_scattering_by_density_of_states_microvolt_per_K": {"300 K": [414, 225, 77, 14], "600 K": [526, 330, 151, 35], "900 K": [593, 397, 208, 62]}, "seebeck_coefficient_by_axis_microvolt_per_K": {"a": {"300 K": [498, 304, 141, 54], "600 K": [620, 424, 239, 104], "900 K": [694, 497, 305, 144]}, "c": {"300 K": [498, 304, 139, 54], "600 K": [618, 422, 237, 106], "900 K": [694, 497, 306, 147]}}, "conductivity_over_relaxation_time_1e18_per_ohm_m_s": {"300 K": [0.048, 0.47, 4.5, 39], "600 K": [0.044, 0.43, 4.2, 37], "900 K": [0.04, 0.39, 3.9, 34]}, "conductivity_over_relaxation_time_by_axis_1e18_per_ohm_m_s": {"a": {"300 K": [0.047, 0.46, 4.4, 38], "600 K": [0.043, 0.43, 4.2, 37], "900 K": [0.039, 0.39, 3.8, 34]}, "c": {"300 K": [0.05, 0.49, 4.7, 39], "600 K": [0.045, 0.45, 4.4, 38], "900 K": [0.041, 0.41, 4.0, 35]}}, "undoped_seebeck_coefficient_microvolt_per_K": {"900 K": -199}, "undoped_seebeck_coefficient_with_scattering_by_density_of_states_microvolt_per_K": {"900 K": -493}, "undoped_seebeck_coefficient_by_axis_microvolt_per_K": {"a": {"900 K": -247}, "c": {"900 K": -85}}, "undoped_conductivity_over_relaxation_time_1e18_per_ohm_m_s": {"900 K": 0.0015}, "undoped_conductivity_over_relaxation_time_by_axis_1e18_per_ohm_m_s": {"a": {"900 K": 0.0016}, "c": {"900 K": 0.0013}}, "undoped_carriers_of_each_sign_per_cm3": {"900 K": 1.5e+16}, "fermi_level_below_the_valence_band_top_eV": {"300 K": [-0.07, -0.01, 0.07, 0.26], "600 K": [-0.22, -0.1, 0.03, 0.24], "900 K": [-0.4, -0.22, -0.03, 0.21]}, "conductivity_mass_in_electron_masses": {"300 K": [0.59, 0.59, 0.62, 0.73], "600 K": [0.65, 0.65, 0.66, 0.76], "900 K": [0.71, 0.71, 0.73, 0.82]}, "seebeck_mass_in_electron_masses": {"300 K": [1.0, 1.1, 1.2, 1.8], "600 K": [1.3, 1.3, 1.4, 1.9], "900 K": [1.6, 1.6, 1.6, 1.9]}, "highest_power_factor_over_relaxation_time_1e10_W_per_m_K2_s": {"300 K": 11, "600 K": 41, "900 K": 72}, "doping_at_that_power_factor_per_cm3": {"300 K": 1e+21, "600 K": 1e+21, "900 K": 1e+21}, "seebeck_coefficient_at_that_power_factor_microvolt_per_K": {"300 K": 54, "600 K": 105, "900 K": 145}, "with_a_coefficient_of_at_least_100_microvolt_per_K": {"highest_power_factor_over_relaxation_time_1e10_W_per_m_K2_s": {"300 K": 10}, "doping_at_that_power_factor_per_cm3": {"300 K": 2e+20}, "seebeck_coefficient_at_that_power_factor_microvolt_per_K": {"300 K": 100}}, "gap_of_these_bands_eV": 1.38}, "structure": {"cell": {"a": 5.576, "c": 10.884}, "sites": [["Mg", "2a", 0, 0, 0], ["Be", "2c", 0, 0.5, 0.25], ["Si", "2b", 0, 0, 0.5], ["Si", "2d", 0, 0.5, 0.75], ["As", "8g", 0.2299, 0.2408, 0.3665]], "relaxed_in": "r²SCAN", "starting_structure": "a calculated one from the Open Quantum Materials Database"}, "ground_state": {"method": "r²SCAN", "program": "dft", "energy_above_hull_meV_per_atom": 47, "magnetic_order": "none"}, "notes_on_the_results": {"notes": ["The bands have a gap of 1.38 eV, against a gap of 1.48 eV without spin–orbit coupling.", "Within 0.3 eV of their top, the valence bands have maxima at Γ (one valley, shared by 2 bands) and at Γ (one valley, 0.29 eV lower).", "The undoped values hang on the gap, and the coefficient above all on the assumption that electrons and holes have the same relaxation time. At 900 K they hold only for a perfect crystal, since a real one's defects can outnumber so few carriers. At 300 and 600 K the gap is too wide for the sums to give them.", "The highest power factor is sought among the dopings of 10¹⁷ to 10²¹ per cm³ that give the coefficient the carriers' own sign, and leave the Fermi level within 0.5 eV of the gap. At 300, 600 and 900 K it is still rising at one of those limits. At 300 K its coefficient is under 100 μV/K in size, so the carriers' own conduction of heat would leave a poor thermoelectric."]}, "run_times": {"this_property": ["r²SCAN+SOC single point with band energies, 3 runs (8 atoms, 4×4×4 k-mesh): from 13 s (bands at 39 k-points) to 36 s (bands at 207 k-points) on 16 vCPUs (AMD EPYC), summing to 79 s.", "r²SCAN+SOC single point with band energies (8 atoms, 4×4×4 k-mesh, bands at 3 k-points): 17 s on 4 vCPUs (AMD EPYC).", "BoltzTraP2, band interpolation and Boltzmann transport (8 atoms, 14 bands, 383 irreducible k-points): 24 s on 4 vCPUs (AMD EPYC).", "BoltzTraP2, band interpolation and search for valleys (8 atoms, 14 bands, 383 irreducible k-points): 25 s on 4 vCPUs (AMD EPYC).", "Together these used 25 vCPU-minutes."]}}